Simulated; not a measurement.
{"formula": "Sc6Ni5Ge", "space_group": "Immm", "property": "plasma frequency and Fermi velocity", "method": {"name": "r²SCAN", "program": "The DFT code and BoltzTraP2 26.3.1", "known_error": "In our tests on 28 metals, its plasma frequencies missed the measured ones by 13% in the median and were mostly too high, most of all in the magnets Fe and FeSn, at 1.7 and 2.6 times the measured."}, "notes": ["BoltzTraP2 interpolated the bands from 3306 irreducible k-points. The sums over the Fermi surface are at 300 K, without spin–orbit coupling. The plasma frequency is Drude's, unscreened. All electrons are taken to have one mean free path λ, which isn't calculated. Correlations that make electrons heavier are left out."], "values": {"plasma_frequency_eV": 4.57, "rms_fermi_velocity_1e5_m_per_s": 4.48, "resistivity_times_mean_free_path_1e-16_ohm_m2": 11.1, "lowest_plasma_frequency_eV": 4.31, "highest_plasma_frequency_eV": 4.85, "resistivity_times_mean_free_path_along_best_axis_1e-16_ohm_m2": 10.1, "resistivity_times_mean_free_path_along_worst_axis_1e-16_ohm_m2": 12.3}, "structure": {"cell": {"a": 4.475, "b": 6.415, "c": 13.457}, "sites": [["Sc", "4g", 0, 0.2393, 0], ["Sc", "8l", 0, 0.2547, 0.3296], ["Ni", "2b", 0, 0.5, 0.5], ["Ni", "4i", 0, 0, 0.1665], ["Ni", "4j", 0.5, 0, 0.3352], ["Ge", "2c", 0.5, 0.5, 0]], "relaxed_in": "r²SCAN", "starting_structure": "a calculated one from the Alexandria database"}, "ground_state": {"method": "r²SCAN", "program": "dft", "energy_above_hull_meV_per_atom": 57, "magnetic_order": "none"}, "notes_on_the_results": {"notes": ["The plasma frequency is 4.85 eV along a, 4.53 along b and 4.31 along c, with a root mean square of 4.57. On their own k-mesh, these sums have 0.64 states per eV and atom at the Fermi level.", "The resistivity times λ is 10.1 × 10⁻¹⁶ Ω m² along a, 11.0 along b and 12.3 along c, with a harmonic mean of 11.1."]}, "run_times": {"this_property": ["r²SCAN single point with band energies, 13 runs (12 atoms, 240 k-points): from 9 s (bands at 77 k-points) to 51 s (bands at 826 k-points) on 16 vCPUs, summing to 6.7 min.", "BoltzTraP2, band interpolation and Boltzmann transport, 4 runs (12 atoms): from 3 s (6 bands, 77 irreducible k-points) to 8 s (7 bands, 1,178 irreducible k-points) on 4 vCPUs (AMD EPYC), summing to 19 s.", "BoltzTraP2, band interpolation and Boltzmann transport (12 atoms, 7 bands, 3,306 irreducible k-points): 26 s on 32 vCPUs (AMD EPYC).", "Together these used 2.0 vCPU-hours."]}}